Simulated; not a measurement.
{"formula": "AmTiO3Cl", "space_group": "C2/m", "property": "relaxed structure and formation energy", "method": {"name": "r²SCAN", "program": "dft", "known_error": "On compounds of Pa to Cm in our tests, with or without rVV10, it missed over 50 measured formation enthalpies by 0.07 to 0.08 eV per atom and 147 volumes by 2.2% on average."}, "notes": ["DFT took every step of the relaxation. No distortion of lower symmetry was looked for, except any that an order of spins or orbitals brings, so the crystal may be unstable against one.", "The values with spin–orbit coupling rest on a further run, with no atom moved and the spins started along c. All the others leave it out. With Pa to Cm we haven't tested the coupling's effect on the formation energy against measurement, and it can differ much between functionals and between programs.", "The hull is built from a list of measured and predicted phases of these elements, in the same method. Most of those were relaxed by a learned potential and then loosely by DFT, which in a few left the potential's cell as it was.", "In our tests the cohesive energies of 22 transition metals missed by 0.4 eV per atom on average, and a compound carries its elements' errors in proportion.", "In our tests the cohesive energies of Th to Cm missed by up to 1 eV per atom.", "The density takes Am's mass number as 243.", "A label such as O1 counts that element's sites, in the structure's order.", "Our list of phases has no other structure of this formula, so none was compared.", "Nearly all the compounds of Am from which the hull is built are copies of like elements' compounds, so a missing competing phase is likelier than usual.", "A partly filled 5f shell has several states in r²SCAN, and a calculation can end in one that is up to 0.1 eV per atom above the lowest, with another gap and another ranking of the magnetic orders. In our tests against measurement, r²SCAN bound trivalent americium too weakly, by about 0.8 eV for each Am atom, and tetravalent by 0.4. So it can make americium divalent where it really isn't.", "The moments on americium are the spins alone, without the orbital moment. In trivalent americium, the usual kind, the orbital moment cancels the spin, so americium may really have no moment.", "Americium has no stable isotope, so this crystal is radioactive.", "Its two gaps alone don't show whether spin–orbit coupling has inverted the bands.", "With spin–orbit coupling a gap in r²SCAN is usually too narrow, unless the bands are inverted, so it needn't be nearer the real one than the gap without.", "r²SCAN can choose the wrong magnetic order, or give one to a crystal that really has none."], "caution": "Some of these results are doubtful; see the notes after them.", "structure": {"cell": {"a": 9.785, "b": 3.928, "c": 10.215, "beta": 106.64}, "sites": [["Am", "4i", 0.22, 0, 0.2044], ["Ti", "4i", 0.3795, 0, 0.5641], ["O", "4i", 0.1682, 0, 0.4397], ["O", "4i", 0.3536, 0, 0.7386], ["O", "4i", 0.4234, 0, 0.3805], ["Cl", "4i", 0.1121, 0, 0.9]], "relaxed_in": "r²SCAN", "before_relaxation": {"source": "a guess, made by putting other elements into another crystal's structure, with its cell estimated from like compounds, by learned potentials and a fit to DFT's volumes", "space_group": "C2/m", "cell": {"a": 9.774, "b": 3.989, "c": 10.195, "beta": 106.47}, "sites": [["Am", "4i", 0.2204, 0, 0.2061], ["Ti", "4i", 0.3793, 0, 0.5656], ["O", "4i", 0.1693, 0, 0.4389], ["O", "4i", 0.3536, 0, 0.7398], ["O", "4i", 0.4253, 0, 0.3803], ["Cl", "4i", 0.1125, 0, 0.9043]]}}, "values": {"formation_energy_eV_per_atom": -3.158, "energy_above_hull_meV_per_atom": 0, "cohesive_energy_eV_per_atom": 5.96, "band_gap_eV": 0.35, "gap_is_direct": false, "least_direct_gap_eV": 0.38, "density_g_per_cm3": 6.61, "volume_Å3_per_atom": 15.67, "magnetic_order": "ferromagnetic", "kind_of_order_is_decided_in_this_method": false, "net_moment_μB_per_formula_unit": 6.0, "formation_energy_with_spin_orbit_eV_per_atom": -3.184, "band_gap_with_spin_orbit_eV": 0.18, "dimensions_of_bonding": 3, "is_polar": false, "nearest_neighbours_Å": {"Ti–O": 1.85, "Am–O": 2.23, "Am–Cl": 2.95}, "neighbours": {"Am": "4 O (2 at 2.23, 1 at 2.27 and 1 at 2.59 Å) and 4 Cl (2 at 2.95, 1 at 2.98 and 1 at 3.12 Å) [distorted AmO₄Cl₄ triangular dodecahedron]", "Ti": "6 O at 1.85 to 2.09 Å [TiO₆ octahedron, uneven bonds, angles 79 to 103°]", "O1": "3 Ti (2 at 2.02 and 1 at 2.09 Å) and 1 Am at 2.59 Å", "O2": "1 Ti at 1.87 Å and 2 Am at 2.23 Å", "O3": "2 Ti at 1.85 and 2.04 Å (101° apart) and 1 Am at 2.27 Å", "Cl": "4 Am (2 at 2.95, 1 at 2.98 and 1 at 3.12 Å)"}, "shortest_distances_of_other_pairs_Å": {"Ti–Ti": 3.01, "Am–Ti": 3.42, "Am–Am": 3.93}, "lowest_mixture_of_other_formulas": [{"formula": "Am2Ti3O8Cl2", "space_group": "Pbcn", "share_of_atoms": 0.833, "formation_energy_eV_per_atom": -3.188, "structure_is_by_analogy": true}, {"formula": "AmOCl", "space_group": "P4/nmm", "share_of_atoms": 0.167, "formation_energy_eV_per_atom": -2.968}], "energy_above_that_mixture_meV_per_atom": -7}, "notes_on_the_results": {"notes": ["Through its 4 O and 4 Cl, Am shares edges with 5 Am and 3 Ti, and corners with 4 Am and 1 Ti. Through its 6 O, Ti shares edges with 3 Am and 3 Ti, and corners with 1 Am and 2 Ti (Ti–O–Ti 154°).", "The formation energy is relative to distorted double hcp Am (antiferromagnetic in r²SCAN, unlike the real metal), ω-Ti (lower in r²SCAN than its usual form), O₂ molecules and Cl₂ molecules.", "The relaxed crystal is itself among the listed phases, one built by analogy with a form of SmTiO₃Cl.", "The magnetic order is undecided, since the lowest states are too close to rank with confidence.", "The gap depends on the order: in r²SCAN and on the same k-points, another state, with opposed spins and no net moment, has a gap that is 0.10 eV wider.", "The band gap is indirect, from a point near k = (0.04, 0.17, 0.48) to Γ. Both edges of the gap belong to the majority spin. The least direct gap within one spin lies at Γ. r²SCAN puts the filled 5f levels of americium too high and the empty ones too low, so the real gap may be much wider than r²SCAN's, as it was by 1.5 to 2 eV in our tests of three dioxides. Here k is in the reciprocal axes of the conventional cell."]}, "run_times": {"relaxation_and_ground_state": ["r²SCAN single point, 6 runs (12 atoms, spin-polarised): from 43 s (100 k-points, light settings) to 69 s (48 k-points) on 4 vCPUs (Intel Xeon), summing to 5.3 min.", "r²SCAN single point, 14 runs (spin-polarised): from 20 s (24 atoms, 50 k-points, light settings) to 49 s (12 atoms, 200 k-points) on 16 vCPUs (Intel Xeon), summing to 6.8 min.", "r²SCAN relaxation (12 atoms, 120 k-points, spin-polarised, 9 steps): 2.1 min on 16 vCPUs (Intel Xeon).", "r²SCAN single point with band energies, 4 runs (12 atoms, spin-polarised): from 24 s (100 k-points, bands at 18 k-points) to 44 s (200 k-points, bands at 220 k-points) on 16 vCPUs (Intel Xeon), summing to 2.2 min.", "r²SCAN+SOC single point with band energies, 2 runs (12 atoms, 100 k-points): 1.7 min (bands at 18 k-points) and 3.8 min (with a search for the band edges over many further k-points) on 16 vCPUs (Intel Xeon).", "Together these used 4.8 vCPU-hours."]}}